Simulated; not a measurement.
{"formula": "TbCu(SO4)(OH)3", "space_group": "Pnma", "property": "magnetic ground state among collinear orders", "method": {"name": "r²SCAN", "program": "our DFT code", "known_error": "On insulators without a U in our tests, it told rightly whether a magnet has a net moment or is an antiferromagnet in 124 of 135, missed measured ordered moments by 0.4 μB on average, and gave an order to 9 of 22 that really have none. Its competing phases and elements may have used any of our builds. Put on one zero, their energies agreed within 0.13 meV per atom in nine of ten, but about one magnetic run in fifty ended in another state."}, "notes": ["The moments are spins alone, and a site's is that within a sphere whose radius is about 0.4 of its atom's shortest bond.", "A label such as O1 counts that element's sites, in the structure's order.", "Tb is calculated as trivalent, with its 4f electrons held in the core, so their moment and levels are left out. Its PAW file is pslibrary's, regenerated with an added f projector that was set by agreement with VASP.", "Tb's filled 4f level can really lie above the anions' bands, and narrow the gap greatly."], "caution": "Some of these results are doubtful; see the notes after them.", "structure": {"cell": {"a": 14.09, "b": 6.174, "c": 6.322}, "sites": [["Tb", "4c", 0.081, 0.25, 0.4356], ["Cu", "4a", 0, 0, 0], ["H", "4c", 0.1325, 0.25, -0.0414], ["H", "8d", 0.1012, 0.5719, 0.719], ["S", "4c", 0.3064, 0.25, 0.7312], ["O", "4c", 0.0801, 0.25, 0.0591], ["O", "4c", 0.2021, 0.25, 0.6988], ["O", "4c", 0.3575, 0.25, 0.5284], ["O", "8d", 0.0383, 0.512, 0.6999], ["O", "8d", 0.169, 0.5556, 0.3569]], "relaxed_in": "r²SCAN", "starting_structure": "a measured one from the Crystallography Open Database"}, "values": {"magnetic_order_without_4f_moments": "ferromagnetic", "kind_of_order_is_decided_in_this_method": false, "net_moment_without_4f_moments_μB_per_formula_unit": 1.0, "magnetisation_without_4f_moments_T": 0.085, "site_moments_without_4f_moments_μB": {"Cu": 0.7, "O1": 0.07, "O4": 0.03}, "list_of_orders": [{"order": "spins opposed in none of the Cu–Cu pairs at 3.09 Å, all at 6.32 Å and half at 7.72 Å", "energy_meV_per_magnetic_atom": -0.1}, {"order": "spins opposed in none of the Cu–Cu pairs at 3.09 Å, none at 6.32 Å and all at 7.72 Å", "energy_meV_per_magnetic_atom": 0.0}, {"order": "parallel spins", "energy_meV_per_magnetic_atom": 0}, {"order": "spins opposed in none of the Cu–Cu pairs at 3.09 Å, none at 6.32 Å and half at 7.72 Å", "energy_meV_per_magnetic_atom": 0.0}, {"order": "spins opposed in all of the Cu–Cu pairs at 3.09 Å, all at 6.32 Å and half at 7.72 Å", "energy_meV_per_magnetic_atom": 4.3}]}, "ground_state": {"method": "r²SCAN", "program": "our DFT code", "energy_above_hull_meV_per_atom": 2}, "notes_on_the_results": {"notes": ["By their coarse meshes of k-points, the list's energies can be several meV off.", "The magnetic order is undecided, since the lowest states are too close to rank with confidence. One of them has opposed spins and no net moment, and the values are for another.", "This is the lowest state found from 14 collinear starts. The list's distances and energies, per Cu, are from rougher runs with fewer k-points, on the structure relaxed from parallel spins. The differences below zero are too small for those runs to tell, and the lowest had no final run. In the rougher runs, an opposed order at +2.0 meV per Cu has a gap in r²SCAN that is 0.23 eV wider than parallel spins'. The list leaves out further states, from +2.0 up.", "Without a U, the gap in r²SCAN of a compound with moments on an open d shell can be several times too narrow."]}}